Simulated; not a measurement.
{"formula": "Ba2BiScO5", "space_group": "Cmc2_1", "property": "infrared spectrum", "method": {"name": "r²SCAN, from the harmonic vibrations at Γ and the Born charges", "program": "dft", "known_error": "In our tests of r²SCAN on 200 measured infrared and Raman lines of 41 crystals, half of the frequencies were within 1.6% and nine in ten within 7%, soft ones worst, but no intensity was compared with a measurement."}, "notes": ["By symmetry, the optical modes are 9A2, seen in Raman spectra alone; and 17A1 + 8B1 + 17B2, seen in both Raman and infrared spectra.", "Only a few kinds of bond are examined in naming a mode's motion, so it may also stretch others.", "The lines are at their harmonic, transverse frequencies, and a negative one is imaginary. Stability away from Γ wasn't calculated. Intensities are areas, averaged over directions and for a mole of the formula as it's written. A relative one has the largest as 100, and is null where symmetry forbids the line. Brackets give the direction of the field that is absorbed. Only the main shares of the kinetic energy are given.", "r²SCAN can greatly overstate the polar distortion of a salt of Pb or Bi, and the frequencies and the static permittivity may then be well off.", "The values leave out spin–orbit coupling.", "The remaining notes are on the crystal's structure and ground state.", "With spin–orbit coupling a gap in r²SCAN is usually too narrow, so it needn't be nearer the real one than the gap without."], "caution": "Some of these results are doubtful; see the notes after them.", "structure": {"cell": {"a": 3.636, "b": 15.029, "c": 11.19}, "sites": [["Ba", "4a", 0, 0.1057, 0], ["Ba", "4a", 0, 0.1351, 0.3874], ["Bi", "4a", 0, 0.2118, 0.6801], ["Sc", "4a", 0, 0.4712, 0.2291], ["O", "4a", 0, 0.0655, 0.6557], ["O", "4a", 0, 0.286, 0.0397], ["O", "4a", 0, 0.3293, 0.3048], ["O", "4a", 0, 0.3995, 0.6796], ["O", "4a", 0, 0.4932, 0.8986]], "relaxed_in": "r²SCAN", "starting_structure": "a calculated one from the Alexandria database"}, "values": {"infrared_active_lines": 42, "strongest_line_cm-1": null, "as_calculated_for_the_unstable_structure": {"strongest_line_cm-1": null, "its_intensity_km_per_mol": null, "total_intensity_km_per_mol": 8235, "highest_polar_longitudinal_frequency_cm-1": 628, "lines": [{"frequency_cm-1": -125, "symmetry": "B1 (∥ a)", "relative_intensity": 100, "raman_active": true, "kinetic_energy": "O 62%, Bi 33%"}, {"frequency_cm-1": -112, "symmetry": "A2", "relative_intensity": null, "raman_active": true, "kinetic_energy": "O 49%, Bi 48%"}, {"frequency_cm-1": 50, "symmetry": "A2", "relative_intensity": null, "raman_active": true, "kinetic_energy": "Ba 78%"}, {"frequency_cm-1": 56, "symmetry": "A1 (∥ c)", "relative_intensity": 0, "raman_active": true, "kinetic_energy": "Ba 52%, Bi 36%"}, {"frequency_cm-1": 59, "symmetry": "B2 (∥ b)", "relative_intensity": 0, "raman_active": true, "kinetic_energy": "Bi 58%, Ba 36%"}, {"frequency_cm-1": 66, "symmetry": "A2", "relative_intensity": null, "raman_active": true, "kinetic_energy": "Ba 84%"}, {"frequency_cm-1": 67, "symmetry": "B1 (∥ a)", "relative_intensity": 1, "raman_active": true, "kinetic_energy": "Ba 98%"}, {"frequency_cm-1": 74, "symmetry": "A1 (∥ c)", "relative_intensity": 0, "raman_active": true, "kinetic_energy": "Ba 60%, Bi 18%"}, {"frequency_cm-1": 78, "symmetry": "A1 (∥ c)", "relative_intensity": 0, "raman_active": true, "kinetic_energy": "Ba 58%, Bi 34%"}, {"frequency_cm-1": 83, "symmetry": "B1 (∥ a)", "relative_intensity": 21, "raman_active": true, "kinetic_energy": "Ba 46%, Bi 28%, O 24%"}, {"frequency_cm-1": 87, "symmetry": "A2", "relative_intensity": null, "raman_active": true, "kinetic_energy": "O 33%, Bi 32%, Ba 28%"}, {"frequency_cm-1": 93, "symmetry": "B2 (∥ b)", "relative_intensity": 0, "raman_active": true, "kinetic_energy": "Ba 56%, Bi 36%"}, {"frequency_cm-1": 107, "symmetry": "B2 (∥ b)", "relative_intensity": 0, "raman_active": true, "kinetic_energy": "Ba 73%, Bi 17%"}, {"frequency_cm-1": 111, "symmetry": "B2 (∥ b)", "relative_intensity": 1, "raman_active": true, "kinetic_energy": "Ba 79%, Bi 17%"}, {"frequency_cm-1": 115, "symmetry": "A1 (∥ c)", "relative_intensity": 8, "raman_active": true, "kinetic_energy": "Ba 61%, Bi 21%, O 15%"}, {"frequency_cm-1": 123, "symmetry": "A1 (∥ c)", "relative_intensity": 0, "raman_active": true, "kinetic_energy": "Ba 54%, Bi 21%, O 18%"}, {"frequency_cm-1": 123, "symmetry": "B2 (∥ b)", "relative_intensity": 2, "raman_active": true, "kinetic_energy": "Ba 65%, Sc 16%"}, {"frequency_cm-1": 157, "symmetry": "A1 (∥ c)", "relative_intensity": 23, "raman_active": true, "kinetic_energy": "Ba 45%, O 37%, Sc 16%"}, {"frequency_cm-1": 171, "symmetry": "A2", "relative_intensity": null, "raman_active": true, "kinetic_energy": "O 68%, Sc 27%"}, {"frequency_cm-1": 175, "symmetry": "B2 (∥ b)", "relative_intensity": 0, "raman_active": true, "kinetic_energy": "Sc 37%, O 32%, Ba 28%"}, {"frequency_cm-1": 176, "symmetry": "B1 (∥ a)", "relative_intensity": 1, "raman_active": true, "kinetic_energy": "O 62%, Sc 28%"}, {"frequency_cm-1": 184, "symmetry": "A1 (∥ c)", "relative_intensity": 0, "raman_active": true, "kinetic_energy": "O 75%"}, {"frequency_cm-1": 185, "symmetry": "B2 (∥ b)", "relative_intensity": 19, "raman_active": true, "kinetic_energy": "O 60%, Sc 26%"}, {"frequency_cm-1": 203, "symmetry": "A2", "relative_intensity": null, "raman_active": true, "kinetic_energy": "O 82%"}, {"frequency_cm-1": 205, "symmetry": "B1 (∥ a)", "relative_intensity": 0, "raman_active": true, "kinetic_energy": "O 90%"}, {"frequency_cm-1": 216, "symmetry": "A1 (∥ c)", "relative_intensity": 4, "raman_active": true, "kinetic_energy": "O 79%"}, {"frequency_cm-1": 223, "symmetry": "B2 (∥ b)", "relative_intensity": 20, "raman_active": true, "kinetic_energy": "O 84%", "motion": "stretches Sc–O"}, {"frequency_cm-1": 231, "symmetry": "A1 (∥ c)", "relative_intensity": 1, "raman_active": true, "kinetic_energy": "O 63%, Sc 24%"}, {"frequency_cm-1": 240, "symmetry": "B2 (∥ b)", "relative_intensity": 38, "raman_active": true, "kinetic_energy": "O 88%"}, {"frequency_cm-1": 250, "symmetry": "A1 (∥ c)", "relative_intensity": 28, "raman_active": true, "kinetic_energy": "O 86%"}, {"frequency_cm-1": 250, "symmetry": "B1 (∥ a)", "relative_intensity": 39, "raman_active": true, "kinetic_energy": "O 71%, Sc 28%"}, {"frequency_cm-1": 251, "symmetry": "A2", "relative_intensity": null, "raman_active": true, "kinetic_energy": "O 75%, Sc 25%"}, {"frequency_cm-1": 274, "symmetry": "B2 (∥ b)", "relative_intensity": 14, "raman_active": true, "kinetic_energy": "O 76%, Sc 18%"}, {"frequency_cm-1": 292, "symmetry": "A1 (∥ c)", "relative_intensity": 5, "raman_active": true, "kinetic_energy": "O 87%", "motion": "stretches Sc–O"}, {"frequency_cm-1": 318, "symmetry": "A2", "relative_intensity": null, "raman_active": true, "kinetic_energy": "O 96%"}, {"frequency_cm-1": 325, "symmetry": "B1 (∥ a)", "relative_intensity": 3, "raman_active": true, "kinetic_energy": "O 97%"}, {"frequency_cm-1": 337, "symmetry": "B2 (∥ b)", "relative_intensity": 7, "raman_active": true, "kinetic_energy": "O 94%"}, {"frequency_cm-1": 350, "symmetry": "B2 (∥ b)", "relative_intensity": 0, "raman_active": true, "kinetic_energy": "O 99%"}, {"frequency_cm-1": 376, "symmetry": "B2 (∥ b)", "relative_intensity": 22, "raman_active": true, "kinetic_energy": "O 80%, Sc 19%", "motion": "stretches Sc–O"}, {"frequency_cm-1": 388, "symmetry": "A1 (∥ c)", "relative_intensity": 0, "raman_active": true, "kinetic_energy": "O 63%, Sc 34%", "motion": "stretches Sc–O"}, {"frequency_cm-1": 391, "symmetry": "A1 (∥ c)", "relative_intensity": 8, "raman_active": true, "kinetic_energy": "O 95%"}, {"frequency_cm-1": 399, "symmetry": "A1 (∥ c)", "relative_intensity": 19, "raman_active": true, "kinetic_energy": "O 75%, Sc 24%"}, {"frequency_cm-1": 442, "symmetry": "A1 (∥ c)", "relative_intensity": 0, "raman_active": true, "kinetic_energy": "O 98%"}, {"frequency_cm-1": 444, "symmetry": "B2 (∥ b)", "relative_intensity": 42, "raman_active": true, "kinetic_energy": "O 82%, Sc 17%"}, {"frequency_cm-1": 455, "symmetry": "B2 (∥ b)", "relative_intensity": 1, "raman_active": true, "kinetic_energy": "O 94%"}, {"frequency_cm-1": 495, "symmetry": "A1 (∥ c)", "relative_intensity": 14, "raman_active": true, "kinetic_energy": "O 84%", "motion": "stretches Sc–O"}, {"frequency_cm-1": 526, "symmetry": "B2 (∥ b)", "relative_intensity": 2, "raman_active": true, "kinetic_energy": "O 87%", "motion": "stretches Sc–O"}, {"frequency_cm-1": 527, "symmetry": "B1 (∥ a)", "relative_intensity": 31, "raman_active": true, "kinetic_energy": "O 78%, Sc 22%", "motion": "stretches Sc–O"}, {"frequency_cm-1": 527, "symmetry": "A2", "relative_intensity": null, "raman_active": true, "kinetic_energy": "O 78%, Sc 22%", "motion": "stretches Sc–O"}, {"frequency_cm-1": 568, "symmetry": "A1 (∥ c)", "relative_intensity": 9, "raman_active": true, "kinetic_energy": "O 87%", "motion": "stretches Sc–O"}, {"frequency_cm-1": 612, "symmetry": "B2 (∥ b)", "relative_intensity": 4, "raman_active": true, "kinetic_energy": "O 76%, Sc 23%", "motion": "stretches Sc–O"}]}}, "ground_state": {"method": "r²SCAN", "program": "dft", "energy_above_hull_meV_per_atom": 99, "magnetic_order": "none"}, "notes_on_the_results": {"notes": ["The mode at 125i cm⁻¹ would give the strongest line if its frequency were real. No line or strength counts as a value, since the structure is unstable.", "The Born charges, as means over directions and each element's atoms, are 2.78 for Ba, 4.22 for Bi, 3.38 for Sc and −2.63 for O. A line's dipole needn't follow from the mean Born charges, since their principal values run from 2.53 to 6.16 for Bi and from −3.97 to −1.43 for O.", "An imaginary frequency means that in r²SCAN the crystal would distort along that vibration. Moving the atoms along the vibration at 125i cm⁻¹ would lower the space group to Cc.", "The remaining notes are on the crystal's structure and ground state.", "Without spin–orbit coupling, a wide gap in r²SCAN of an oxide of Bi is typically within about 10% of the measured edge of absorption."]}, "run_times": {"this_property": ["r²SCAN DFPT Γ-point phonons, permittivity and Born charges with their ground state (18 atoms, 81 k-points, further k-points of its own for the field's response): 2.5 min on 16 vCPUs (Intel Xeon)."]}}